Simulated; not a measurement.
{"formula": "Na2PdO3", "space_group": "C2/m", "property": "phonon spectrum", "method": {"name": "harmonic phonons by finite displacements in r²SCAN", "program": "The DFT code for the forces and phonopy 4.13 for the interpolation, with our own scripts for the force constants and sums", "known_error": "In our tests of r²SCAN on insulators without moments, the highest optical frequency at Γ, without any longitudinal shift, was typically 1.3% from the measured one (91 crystals) and the entropy at 298 K 1.2% (62), with nine in ten within about 6 and 4%, but one soft polar mode was 30% too low."}, "notes": ["The force constants are from frozen waves at 6 distinct wavevectors, on a superlattice that is at least 10 Å across.", "The LO–TO splitting is from Born charges and ε∞ found by perturbation theory with r²SCAN.", "The optical frequencies at Γ are without the shift of the longitudinal modes.", "The sums over the modes are given whether or not the crystal survives to each temperature, and leave out anharmonicity and thermal expansion.", "An instability between the calculated wavevectors could be missed, as could a weak one to a uniform strain.", "The Debye temperature is that of a Debye spectrum with the same mean frequency, and can lie far from the usual one, which rests on the sound waves.", "The dispersion's lines are in the reciprocal axes of the conventional cell, and run from Γ up to the wave that doubles the primitive cell. A point with * is interpolated, which is least sure for the lowest branches, and can make a real mode imaginary. At ζ = 0 the longitudinal modes have their shift for that direction.", "Wavevectors q are in the reciprocal axes of the conventional cell. After ≡ comes the shortest equivalent one.", "The remaining notes are on the crystal's structure and ground state.", "In our tests on compounds of Rh, Ir, Pd, Pt or Au with oxygen or a halogen, the gap in r²SCAN was typically 30 to 50% narrower than HSE06's, which may itself be too wide."], "structure": {"cell": {"a": 5.374, "b": 9.307, "c": 5.589, "beta": 108.99}, "sites": [["Na", "2a", 0, 0, 0], ["Na", "2d", 0, 0.5, 0.5], ["Na", "4g", 0, 0.3411, 0], ["Pd", "4h", 0, 0.167, 0.5], ["O", "4i", 0.2089, 0, 0.7098], ["O", "8j", 0.2478, 0.1817, 0.2905]], "relaxed_in": "r²SCAN", "starting_structure": "a calculated one from the Open Quantum Materials Database"}, "values": {"has_imaginary_modes": false, "highest_frequency_cm-1": 598, "optical_frequencies_at_gamma_cm-1": [142, 173, 174, 184, 217, 222, 223, 235, 245, 251, 281, 283, 292, 292, 304, 387, 387, 401, 431, 436, 437, 441, 482, 483, 487, 490, 495, 497, 500, 501, 505, 543, 554], "highest_longitudinal_frequency_at_gamma_cm-1": 598, "frequencies_at_zone_boundary_cm-1": {"q = (0, 0, 1/2)": [77, 79, 129, 131, 151, 185, 209, 210, 222, 231, 234, 241, 244, 268, 282, 286, 292, 292, 389, 396, 405, 432, 434, 434, 461, 479, 484, 487, 488, 496, 497, 498, 501, 507, 556, 597], "q = (1, 0, 0) ≡ (0, 1, 0)": [104, 130, 138, 152, 159, 171, 184, 202, 203, 205, 219, 220, 242, 247, 263, 266, 299, 323, 376, 390, 411, 444, 448, 451, 463, 467, 473, 487, 490, 500, 501, 519, 522, 524, 546, 564], "q = (1/2, 1/2, 0)": [112, 132, 135, 149, 164, 176, 195, 196, 201, 206, 215, 233, 242, 255, 261, 276, 280, 309, 387, 407, 408, 446, 447, 451, 451, 464, 471, 487, 496, 501, 507, 510, 520, 524, 542, 558], "q = (1/2, 1/2, 1/2)": [120, 137, 142, 144, 173, 176, 187, 193, 200, 202, 205, 212, 214, 260, 263, 281, 300, 326, 377, 387, 413, 441, 451, 451, 454, 466, 473, 486, 495, 495, 510, 519, 525, 528, 539, 547], "q = (1, 0, 1/2) ≡ (0, 1, 1/2)": [120, 144, 150, 151, 153, 170, 182, 188, 202, 208, 216, 222, 233, 248, 274, 278, 296, 310, 389, 398, 408, 441, 449, 454, 455, 463, 467, 490, 490, 499, 510, 513, 525, 533, 534, 536]}, "dispersion_cm-1": {"(ζ, 0, 0)": {"ζ = 0": [0, 0, 0, 152, 173, 176, 184, 217, 223, 225, 235, 249, 251, 281, 283, 292, 292, 309, 387, 387, 401, 431, 436, 437, 446, 482, 483, 487, 495, 497, 499, 499, 505, 539, 554, 590], "ζ = 1/2*": [123, 130, 147, 159, 160, 171, 173, 183, 197, 206, 239, 241, 242, 243, 263, 282, 290, 295, 399, 400, 412, 442, 445, 450, 453, 461, 468, 482, 490, 499, 505, 516, 524, 528, 535, 568], "ζ = 1": [104, 130, 138, 152, 159, 171, 184, 202, 203, 205, 219, 220, 242, 247, 263, 266, 299, 323, 376, 390, 411, 444, 448, 451, 463, 467, 473, 487, 490, 500, 501, 519, 522, 524, 546, 564]}, "(0, ζ, 0)": {"ζ = 0": [0, 0, 0, 142, 174, 184, 185, 218, 222, 223, 235, 245, 251, 281, 289, 292, 292, 304, 387, 387, 401, 433, 436, 437, 441, 482, 483, 490, 494, 495, 497, 501, 505, 543, 554, 590], "ζ = 1/2*": [50, 75, 112, 145, 172, 174, 186, 196, 213, 220, 235, 238, 245, 258, 267, 295, 297, 309, 380, 384, 412, 438, 442, 443, 456, 471, 479, 485, 494, 494, 505, 507, 523, 529, 545, 581], "ζ = 1": [104, 130, 138, 152, 159, 171, 184, 202, 203, 205, 219, 220, 242, 247, 263, 266, 299, 323, 376, 390, 411, 444, 448, 451, 463, 467, 473, 487, 490, 500, 501, 519, 522, 524, 546, 564]}, "(0, 0, ζ)": {"ζ = 0": [0, 0, 0, 143, 173, 184, 202, 217, 222, 223, 235, 246, 251, 283, 291, 292, 292, 324, 387, 387, 402, 431, 436, 437, 441, 482, 483, 487, 490, 495, 497, 499, 501, 505, 554, 598], "ζ = 1/4*": [50, 51, 86, 139, 163, 184, 205, 214, 220, 226, 236, 245, 246, 282, 287, 291, 292, 302, 388, 392, 402, 428, 434, 439, 454, 480, 482, 488, 489, 489, 496, 501, 505, 506, 555, 598], "ζ = 1/2": [77, 79, 129, 131, 151, 185, 209, 210, 222, 231, 234, 241, 244, 268, 282, 286, 292, 292, 389, 396, 405, 432, 434, 434, 461, 479, 484, 487, 488, 496, 497, 498, 501, 507, 556, 597]}}, "density_of_states": {"bin_width_cm-1": 40, "percent_of_modes": [0, 1, 3, 7, 11, 11, 10, 7, 0, 5, 5, 15, 16, 8, 2]}, "mean_frequency_cm-1": 341, "mean_frequency_by_element_cm-1": {"Na": 237, "Pd": 252, "O": 441}, "debye_temperature_of_the_mean_frequency_K": 655, "widest_gap_cm-1": 50, "branch_groups": [{"branches": 18, "range_cm-1": [0, 326], "kinetic_energy_percent": {"Na": 61, "Pd": 26, "O": 13}}, {"branches": 3, "range_cm-1": [376, 417], "kinetic_energy_percent": {"O": 82, "Na": 14}}, {"branches": 15, "range_cm-1": [428, 598], "kinetic_energy_percent": {"O": 88}}], "zero_point_energy_meV_per_atom": 63.5, "vibrational_free_energy_meV_per_atom": {"50 K": 63, "100 K": 62, "200 K": 55, "298 K": 40, "600 K": -44, "1000 K": -210}, "vibrational_entropy_J_per_K_mol_atoms": {"50 K": 0.7, "100 K": 3.5, "200 K": 11.3, "298 K": 18.3, "600 K": 33.6, "1000 K": 45.8}, "isochoric_heat_capacity_J_per_K_mol_atoms": {"50 K": 1.9, "100 K": 7.1, "200 K": 15.4, "298 K": 19.6, "600 K": 23.4, "1000 K": 24.4}, "isochoric_specific_heat_at_298_K_J_per_g_K": 0.587, "mean_on_site_force_constant_N_per_m": {"Na": 85, "Pd": 521, "O": 194}, "rms_displacement_along_one_axis_at_298_K_Å": {"Na": 0.094, "Pd": 0.056, "O": 0.074}, "rms_displacement_along_one_axis_at_0_K_Å": {"Na": 0.059, "Pd": 0.029, "O": 0.053}, "rms_displacement_by_axis_at_298_K_Å": {"Na": {"a": 0.096, "b": 0.092, "c": 0.095}, "Pd": {"a": 0.055, "b": 0.054, "c": 0.059}, "O": {"a": 0.074, "b": 0.073, "c": 0.075}}}, "ground_state": {"method": "r²SCAN", "program": "dft", "energy_above_hull_meV_per_atom": 0, "magnetic_order": "none"}, "notes_on_the_results": {"notes": ["The zone's boundary is listed only where a wave doubles the cell. The softest mode there has 68% of its kinetic energy on Pd and 25% on O, and moves the atoms mostly along b."]}, "run_times": {"this_property": ["r²SCAN single point, 27 runs (12 atoms, 192 k-points): 18 to 32 s each on 4 vCPUs (AMD EPYC), summing to 11 min.", "r²SCAN single point, 72 runs (24 atoms, 96 k-points): 12 to 26 s each on 16 vCPUs, summing to 22 min.", "r²SCAN DFPT permittivity and Born charges with their ground state (12 atoms, 5×5×5 k-mesh, further k-points of its own for the field's response): 20 s on 16 vCPUs (AMD EPYC).", "phonopy, phonon spectrum and thermal properties from given force constants (12 atoms): 5 s on 4 vCPUs (AMD EPYC).", "phonopy, phonon density of states from given force constants (12 atoms): 3 s on 4 vCPUs (AMD EPYC).", "phonopy, phonon dispersion from given force constants (12 atoms): 2 s on 4 vCPUs (AMD EPYC).", "Together these used 6.7 vCPU-hours."]}}